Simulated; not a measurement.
{"formula": "NiMoO4", "space_group": "P2/c", "property": "pair of antisites", "of": {"defect": "Mo and Ni on each other's sites", "charge": 0}, "method": {"name": "r²SCAN+U (U = 2.4 eV on Ni and 2.7 eV on Mo) supercell, relaxed in a fixed cell", "program": "dft", "known_error": "It wasn't checked against measurement; in seven tests a larger cell changed it by up to 0.34 eV, and may change it by more where the two atoms aren't neighbours or leave their sites."}, "notes": ["Two nearby atoms of unlike elements, from among Mo and Ni, were exchanged in an antiferromagnetic supercell of 96 atoms that repeats every 10.8 Å, and all atoms were relaxed in the fixed cell.", "Only the neutral defect was calculated, though in a crystal with a gap a charged one may cost less.", "The remaining notes are on the crystal's structure and ground state.", "In our tests on oxides of divalent Mn or Ni, the gap in r²SCAN with a U was mostly too narrow, by up to 1.8 eV.", "r²SCAN+U can choose the wrong magnetic order, or give one to a crystal that really has none."], "caution": "Some of these results are doubtful; see the notes after them.", "values": {"energy_to_exchange_two_nearby_atoms_eV": 3.59}, "structure": {"cell": {"a": 4.603, "b": 5.687, "c": 4.871, "beta": 90.77}, "sites": [["Ni", "2e", 0, 0.1611, 0.25], ["Mo", "2f", 0.5, 0.6862, 0.25], ["O", "4g", 0.2425, 0.122, 0.9056], ["O", "4g", 0.2798, 0.3922, 0.4341]], "relaxed_in": "r²SCAN+U (U = 2.4 eV on Ni and 2.7 eV on Mo)", "starting_structure": "a calculated one from the Materials Project"}, "ground_state": {"method": "r²SCAN+U", "program": "dft", "energy_above_hull_meV_per_atom": 0, "magnetic_order": "antiferromagnetic"}, "notes_on_the_results": {"notes": ["The cheapest pair is Mo–Ni (3.48 Å), whose exchange takes 3.59 eV.", "The mean distance to the atoms that were nearest to each site goes from 1.84 to 1.97 Å with Ni on Mo's site (4 O, which end at 1.87 to 2.18 Å) and from 2.06 to 1.99 Å with Mo on Ni's site (6 O, which end at 1.75 to 2.14 Å).", "The exchanged atoms' moments: Ni +1.2 μB, against +1.7 on its own site; Mo +0.5 μB, against +0.0 on its own site. Each is counted in a sphere whose size follows the atom's shortest bond, so part of a change can come from that. The crystal's gap in r²SCAN+U is 2.46 eV, and the swap leaves 6.0 electrons in it, about 0.7 eV above the valence band (from 0.3 to 1.1 eV in this cell), and 1.0 empty states in it, about 1.9 eV above the valence band. Further filled levels lie up to about 0.2 eV above the valence band.", "With a U, electrons can settle in several states. Those beside the swap weren't fully searched, and no start moved an electron between atoms, so a lower state may have been missed.", "A learned potential (PET-OMat) gave DFT its first guesses, and found no other low minimum by pushing the atoms around this pair, leaving aside any in which it goes back. Also relaxed: Mo–Ni (3.55 Å), 0.16 eV higher; Mo–Ni (3.44 Å), 0.66 eV higher. A further pair was relaxed only with that potential, which puts Mo–Ni (3.77 Å) higher, though it can misrank them."]}, "run_times": {"this_property": ["The learned potential PET-OMat, relaxations of a supercell with an antisite pair (96 atoms, 4 defect positions): 90 s on 16 vCPUs (AMD EPYC).", "r²SCAN+U relaxation in a fixed cell, 5 runs (96 atoms, 9 k-points, spin-polarised): from 2.3 min (4 steps) to 3.8 min (6 steps) on 16 vCPUs (AMD EPYC), summing to 15 min.", "r²SCAN+U single point, 11 runs (spin-polarised): from 13 s (24 atoms, 64 k-points) to 2.5 min (96 atoms, 16 k-points) on 16 vCPUs (AMD EPYC), summing to 17 min.", "r²SCAN+U single point (24 atoms, 36 k-points, spin-polarised): 26 s on 4 vCPUs (AMD EPYC).", "Together these used 9.1 vCPU-hours.", "Its runs, timed or not, include those on the perfect crystal."]}}